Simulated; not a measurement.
{"formula": "Ta2Cr3Ge", "space_group": "P6_3/mmc", "property": "optical response and colour of a metal", "method": {"name": "r²SCAN", "program": "dft", "known_error": "In our tests on 21 metals, its reflectance near 633 nm missed the measured one by 4 percentage points in the median, but by 19 to 28 in copper, TiN and AuAl₂, and in an earlier test by 38 in VN."}, "notes": ["The spectrum is that of independent particles, without local fields or spin–orbit coupling. The free electrons' damping isn't calculated, but taken as 0.1 eV. The transitions between bands are smeared by 0.1 eV, and their lifetimes, which would smooth peaks and dips, are left out.", "A reflectance is a flat surface's at normal incidence, and the colour is that of its mirror reflection in daylight. They and ε are means over polarisations. The film is free-standing and has that mean ε, and the sunlight is AM1.5G. The sphere is far smaller than the wavelength, and a value for a range is a mean over photon energy.", "The lowest plasmon is taken as the first energy at which ε₁ rises through zero with an ε₂ under 2, or under 5 if that zero is sharp. The strongest peak of energy loss can lie far higher. Over 8 eV ε₁ often grazes zero, so the plasmon can be many eV wide, and another zero could have counted. Its energy hasn't been tested against measurement.", "The remaining notes are on the crystal's structure and ground state.", "r²SCAN puts the magnetic metals Cr, Fe and Co too low in energy beside many of their compounds, so one that has been made can seem unstable, most of all where that element is among its competing phases."], "values": {"unscreened_plasma_energy_of_free_electrons_eV": 2.76, "least_unscreened_plasma_energy_over_polarisations_eV": 2.7, "polarisation_of_plasmon_and_onset": "none, as they are those of the mean ε", "lowest_plasmon_eV": 21.47, "interband_onset_eV": null, "reflectance_percent": {"450 nm": 56, "550 nm": 58, "633 nm": 60, "650 nm": 60}, "permittivity_at_633_nm": {"ε1": 2.7, "ε2": 33}, "interband_ε2": {"0.5 eV": 70, "0.75 eV": 46, "1 eV": 46, "1.25 eV": 47, "1.5 eV": 40, "2 eV": 33, "3 eV": 20, "5 eV": 12}, "colour_CIELAB": {"L*": 81, "a*": 1, "b*": 2, "C*": 3}, "sunlight_absorbed_by_an_opaque_piece_percent": 39, "daylight_through_a_10_nm_film_percent": 15, "width_of_hyperbolic_range_eV": 0.0, "absorption_of_a_small_sphere_in_water_um2_per_um3": {"400 to 700 nm": 11, "700 to 1350 nm": 3.1}, "mean_interband_ε2_from_800_to_2500_nm": 47}, "structure": {"cell": {"a": 4.862, "c": 8.145}, "sites": [["Ta", "4f", "1/3", "2/3", 0.0667], ["Cr", "6h", 0.8251, 0.6502, 0.25], ["Ge", "2a", 0, 0, 0]], "relaxed_in": "r²SCAN", "starting_structure": "a calculated one from the Open Quantum Materials Database"}, "ground_state": {"method": "r²SCAN", "program": "dft", "energy_above_hull_meV_per_atom": 34, "magnetic_order": "none"}, "notes_on_the_results": {"notes": ["The free electrons' plasma energy is 2.76 eV (2.8 across c and 2.7 along c). The mean ε₁ first rises through zero at 0.32 eV, but with an ε₂ of 94 that is too damped to count as a plasmon. The lowest zero that is sharp, or has little loss, is the plasmon at 21.47 eV.", "The mean ε₂ of the transitions between bands is already over 1 at 0.3 eV, the lowest energy that is looked at, so no onset is given. A clear window, in which it stays under 1 just above the plasmon, is looked for only where the plasmon lies under 5 eV.", "The absorption of a small sphere of it in water has no strong, clear peak between 0.5 and 5 eV, but rises to 46 μm² per μm³ by 5 eV. The sphere's plasmon needs ε₁ near −3.5 and a small ε₂.", "From 3.08 eV to 3.45 eV, ε₁ is negative for one polarisation and positive for another, and that is the widest of several such stretches. But to count as hyperbolic it has to be larger in size than ε₂ in both, and no such range is 0.05 eV wide. Within that stretch it comes nearest at 3.39 eV, where ε is −1.0 + 20i across c and 0.89 + 17i along c."]}, "run_times": {"this_property": ["r²SCAN single point with independent-particle optics (12 atoms, 486 k-points, 186 bands, k·p interpolation between the k-points): 2.0 min on 4 vCPUs (AMD EPYC)."]}}